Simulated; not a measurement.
{"step": "HfNCl* + H* → HfN* + HCl*", "face": "HfN(100)", "about": "Part of a network of reactions for the thermal atomic layer deposition of HfN on itself. The slab was cut from the crystal at rev-vdW-DF2's lattice (a = 4.529 Å), and is 6.9 Å thick, with its lowest 50% of atoms held and Hf and N outermost. In rev-vdW-DF2 it had the lowest surface energy of 6 endings with the film's own formula, of 6 low-index faces that aren't polar, each in its smallest cell. In rev-vdW-DF2's tests of this slab with Cl, CO and an adatom, a finer k-mesh than the energies' moved an energy of adsorption by up to 0.02 eV (1.1%), a wider cell (where the site was the same) by 0.01 eV (0.6%), and more held layers by 0.07 eV (3.0%), where the percentages are of those energies' mean size. Its low work function can bring the program's warning of density in the vacuum, but 7.5 Å more vacuum moved the energies of NH₃, NH₂ and Br by at most 0.001 eV (0.1% of their binding). Vibrations are taken on a rigid slab, so by the reduced mass the stretch of a bond to one of its N, other than H's, can be a quarter or more too low.", "method": "Plane-wave PAW DFT in our DFT code. rev-vdW-DF2 made the structures and vibrations, from starts that learned potentials proposed, and r²SCAN+rVV10, optB88-vdW and RPBE are single points on those structures. optB88-vdW is close kin to rev-vdW-DF2, so their agreement shows little, and RPBE has no dispersion, so it binds large fragments too weakly. A star marks what is adsorbed. Each fragment is alone in its cell on a clean face, where a film that grows is crowded and rough. Energies are electronic, with no zero-point energy unless they say so. The slab is Hf40N40, with its lowest 40 atoms held, in a cell of 1.03 nm² by 25 Å, with a dipole correction. Its k-mesh is 2×2 shifted for structures and 3×3 for energies, which are extrapolated from a Gaussian smearing of 0.2 eV. Each energy had a search for lower electronic states. rev-vdW-DF2's also tested for a magnet, and the other methods have spin only where it found one. Wavenumbers are with the slab held still, so by the reduced mass the stretch of a bond to one of its atoms is too low, by up to about half where that atom is much the lighter. Reactants and products are each at their lowest found, and apart, from runs that aren't among those timed here. Atoms count as bonded within 1.22 times the sum of their covalent radii plus 0.1 Å, and hollows of different stacking aren't told apart.", "search": "The learned potential PET-MAD began 36 scans and 80 guesses with the bonds half made, and refined the lowest. Another learned potential climbed from 32 copies of the lowest tops. DFT tried 1 of the lowest paths, and a lower one may exist. Moves between sites and conformers are taken to be faster than the step. One calculator jumped between all these structures, which is the likely cause of any warning on its trajectory's energy.", "known_errors": ["Against 15 barriers of small molecules on Ru, Rh, Ir and NiAl, derived from measurements (three are those of functionals that match molecular beams, one of them RPBE), the mean absolute error was 0.41 eV (46% of the mean size) in rev-vdW-DF2, 0.50 (55%) in r²SCAN+rVV10, 0.35 (39%) in optB88-vdW and 0.16 (18%) in RPBE. On average rev-vdW-DF2 put the 7 from the gas 0.56 eV (77%) too low, the 5 splittings on the surface 0.29 eV (31%) too low and the 3 recombinations 0.28 eV (22%) too high. In rev-vdW-DF2, 29 differences between them of over 0.2 eV (0.87 on average) were 58% off, and 86% had the right sign. So rev-vdW-DF2 missed our pass mark (0.2 eV and 25%, with differences under 50% off and 85% right in sign). RPBE met it. Trends between faces are barely tested. No measured case had a halogen, a precursor or a large ligand, or was on Mo or a silicide.", "In all 26 whole reactions that were checked against tabulated enthalpies (of metal halides, carbonyls and RuO₄), all four methods put the way from the gaseous precursor to the film too far uphill, by a mean 1.6 to 1.9 eV a molecule (47% to 57% of the mean size). Their spread doesn't show this error, and how it's shared among the steps is unknown.", "A random 162 steps were searched again on PET-MAD alone, about three times as hard and from another seed. In rev-vdW-DF2 its top was over 0.1 eV lower (about 14% of a typical barrier) in 24, and that much higher in 11. Only 10 of the lower ones were converged saddles that lead to the products, and those were at most 0.5 eV lower.", "As a test of the program alone, VASP made r²SCAN+rVV10 single points on the same structures for 1099 steps of smaller fragments without spin. Its barriers differed from our DFT code's by a mean 0.004 eV (0.6% of their mean size), and by at most 0.03."], "outcome": "On the lowest proposed path DFT couldn't converge this step's saddle, so the barrier is only an estimate, which may be too high or too low. The top is no stationary point: DFT relaxed it with its reacting coordinates held where PET-MAD's path was highest, and with springs on any other bond within the adsorbate that was about to part. ", "in_rev-vdW-DF2": {"apart": {"HfNCl*": "Hf to 4 Hf and 1 N; Cl to 1 Hf; N to 1 Hf", "H*": "H to 1 Hf", "HfN*": "Hf to 4 Hf and 1 N; N to 1 Hf"}, "at_the_top": {"bonds_to_the_slab_Å": {"Hf1–N(s)": [2.12], "Hf1–Hf(s)": [2.98, 3.16, 3.22, 3.28], "Cl2–Hf(s)": [3.02], "N3–Hf(s)": [2.01]}, "own_bonds_Å": {"Hf1–N3": 1.87, "Cl2–H4": 1.29}, "bader_charge_e": -0.55, "bader_charges_e": {"Hf1": 0.91, "Cl2": -0.32, "N3": -1.42, "H4": 0.27}, "work_function_eV": {"clean": 2.87, "with_it": 3.01}, "d_band_centre_of_the_bonded_atoms_when_clean_eV": 1.44, "largest_move_of_a_slab_atom_Å": 0.33, "wavenumbers_cm-1": "197i 31i 46 59 88 98 153 174 275 582 757 2751"}}, "notes": ["HCl* has no energy, as it relaxed to Cl* + H*."], "doubts": ["Some of these results are doubtful; see the notes after them."], "notes_on_the_results": {"doubts": ["No minimum was found for HCl on this face, so the barrier leaves out the products. With HCl as a gas they lie 3.23 eV above the reactants in rev-vdW-DF2, and 0.35 eV above this top, so freeing it takes at least that much more."]}, "run_times": ["a search for a fragment's poses with the learned potential PET-MAD (83 atoms): 232 s on 16 vCPUs (Intel Xeon).", "a search for a step's saddles with the learned potential PET-MAD (84 atoms): 2,935 s on 16 vCPUs (AMD EPYC).", "rev-vdW-DF2 search for a saddle and its ends in our DFT code, with the learned potential PET-MAD choosing the steps, 2 runs (84 atoms): 1,227 to 2,630 s each on 16 vCPUs (Intel Xeon).", "rev-vdW-DF2 relaxation of a slab in our DFT code (80 atoms): 41 s on 16 vCPUs (AMD EPYC).", "rev-vdW-DF2 single point on a slab in our DFT code, with a search for lower electronic states, 3 runs (80 to 84 atoms): 50 to 641 s each on 16 vCPUs (AMD EPYC, Intel Xeon).", "r²SCAN+rVV10 single point on a slab in our DFT code, with a search for lower electronic states, 2 runs (80 to 84 atoms): 185 to 281 s each on 16 vCPUs (AMD EPYC).", "optB88-vdW single point on a slab in our DFT code, with a search for lower electronic states, 2 runs (80 to 84 atoms): 68 to 82 s each on 16 vCPUs (AMD EPYC).", "RPBE single point on a slab in our DFT code, with a search for lower electronic states, 2 runs (80 to 84 atoms): 60 to 69 s each on 16 vCPUs (AMD EPYC).", "searches for saddles and their ends with a learned potential, and not DFT (84 atoms): 34 s on one shared H100.", "rev-vdW-DF2 force constants of an adsorbate by finite differences in our DFT code (84 atoms): 435 s on 16 vCPUs (AMD EPYC)."]}